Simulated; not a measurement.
{"formula": "Sc5Zn2Ga5", "space_group": "Immm", "property": "plasma frequency and Fermi velocity", "method": {"name": "r²SCAN", "program": "The DFT code and BoltzTraP2 26.3.1", "known_error": "In our tests on 28 metals, its plasma frequencies missed the measured ones by 13% in the median and were mostly too high, most of all in the magnets Fe and FeSn, at 1.7 and 2.6 times the measured."}, "notes": ["BoltzTraP2 interpolated the bands from 6080 irreducible k-points. The sums over the Fermi surface are at 300 K, without spin–orbit coupling. The plasma frequency is Drude's, unscreened. All electrons are taken to have one mean free path λ, which isn't calculated. Correlations that make electrons heavier are left out."], "caution": "The crystal's structure or ground state is in some doubt; see the notes after the results.", "structure": {"cell": {"a": 4.23, "b": 8.705, "c": 11.953}, "sites": [["Sc", "2a", 0, 0, 0], ["Sc", "8l", 0, 0.307, 0.1403], ["Zn", "4j", 0.5, 0, 0.1613], ["Ga", "2c", 0.5, 0.5, 0], ["Ga", "4h", 0, 0.2957, 0.5], ["Ga", "4i", 0, 0, 0.2679]], "relaxed_in": "r²SCAN", "starting_structure": "a calculated one from the Alexandria database"}, "values": {"plasma_frequency_eV": 2.22, "rms_fermi_velocity_1e5_m_per_s": 2.87, "resistivity_times_mean_free_path_1e-16_ohm_m2": 31.1, "lowest_plasma_frequency_eV": 2.14, "highest_plasma_frequency_eV": 2.36, "resistivity_times_mean_free_path_along_best_axis_1e-16_ohm_m2": 27.5, "resistivity_times_mean_free_path_along_worst_axis_1e-16_ohm_m2": 33.3}, "ground_state": {"method": "r²SCAN", "program": "dft", "energy_above_hull_meV_per_atom": 58, "magnetic_order": "none"}, "notes_on_the_results": {"notes": ["The plasma frequency is 2.36 eV along a, 2.15 along c and 2.14 along b, with a root mean square of 2.22. On their own k-mesh, these sums have 0.42 states per eV and atom at the Fermi level.", "The resistivity times λ is 27.5 × 10⁻¹⁶ Ω m² along a, 33.3 along b and 33.3 along c, with a harmonic mean of 31.1.", "The remaining notes are on the crystal's structure and ground state.", "The crystal's relaxation moved far from the starting structure.", "The crystal's relaxation began in space group C2/m with 12 atoms in the primitive cell, and ended within 0.03 Å of the higher symmetry of space group Immm."]}, "run_times": {"this_property": ["r²SCAN single point with band energies, 11 runs (12 atoms, 225 k-points): from 11 s (bands at 111 k-points) to 60 s (bands at 2,008 k-points) on 16 vCPUs (AMD EPYC), summing to 5.9 min.", "BoltzTraP2, band interpolation and Boltzmann transport, 4 runs (12 atoms, 7 bands): from 3 s (111 irreducible k-points) to 15 s (2,008 irreducible k-points) on 4 vCPUs (AMD EPYC), summing to 26 s.", "BoltzTraP2, band interpolation and Boltzmann transport (12 atoms, 7 bands, 6,080 irreducible k-points): 78 s on 32 vCPUs (AMD EPYC).", "Together these used 2.3 vCPU-hours."]}}